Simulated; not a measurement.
{"formula": "Ag5ZnSb", "space_group": "P4/mmm", "property": "plasma frequency and Fermi velocity", "method": {"name": "r²SCAN", "program": "The DFT code and BoltzTraP2 26.3.1", "known_error": "In our tests on 28 metals, its plasma frequencies missed the measured ones by 13% in the median and were mostly too high, most of all in the magnets Fe and FeSn, at 1.7 and 2.6 times the measured."}, "notes": ["BoltzTraP2 interpolated the bands from 918 irreducible k-points. The sums over the Fermi surface are at 300 K, without spin–orbit coupling. The plasma frequency is Drude's, unscreened. All electrons are taken to have one mean free path λ, which isn't calculated. Correlations that make electrons heavier are left out."], "values": {"plasma_frequency_eV": 6.91, "rms_fermi_velocity_1e5_m_per_s": 10.0, "resistivity_times_mean_free_path_1e-16_ohm_m2": 10.7, "lowest_plasma_frequency_eV": 6.74, "highest_plasma_frequency_eV": 7.26, "resistivity_times_mean_free_path_along_best_axis_1e-16_ohm_m2": 10.2, "resistivity_times_mean_free_path_along_worst_axis_1e-16_ohm_m2": 11.0}, "structure": {"cell": {"a": 4.062, "c": 8.164}, "sites": [["Ag", "1a", 0, 0, 0], ["Ag", "4i", 0, 0.5, 0.2453], ["Zn", "1c", 0.5, 0.5, 0], ["Sb", "1b", 0, 0, 0.5]], "relaxed_in": "r²SCAN", "starting_structure": "a calculated one from the Alexandria database"}, "ground_state": {"method": "r²SCAN", "program": "dft", "energy_above_hull_meV_per_atom": 118, "magnetic_order": "none"}, "notes_on_the_results": {"notes": ["The plasma frequency is 6.74 eV in the ab plane and 7.26 along c, with a root mean square of 6.91. On their own k-mesh, these sums have 0.35 states per eV and atom at the Fermi level.", "The resistivity times λ is 11.0 × 10⁻¹⁶ Ω m² in the ab plane and 10.2 along c, with a harmonic mean of 10.7."]}, "run_times": {"this_property": ["r²SCAN single point with band energies, 2 runs (7 atoms, 384 k-points): 14 s (bands at 160 k-points) and 20 s (bands at 65 k-points) on 4 vCPUs.", "r²SCAN single point with band energies, 5 runs (7 atoms, 384 k-points): from 7 s (bands at 369 k-points) to 18 s (bands at 918 k-points) on 16 vCPUs, summing to 62 s.", "BoltzTraP2, band interpolation and Boltzmann transport, 4 runs (7 atoms, 6 bands): from 18 s (65 irreducible k-points) to 23 s (918 irreducible k-points) on 4 vCPUs (AMD EPYC), summing to 80 s.", "Together these used 24 vCPU-minutes."]}}